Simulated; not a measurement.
{"formula": "C6H4AgNO2", "space_group": "P2_1/c", "property": "Bader charges", "method": {"name": "r²SCAN+rVV10, with Bader's analysis of the density", "program": "our DFT code", "known_error": "In our tests on over 100 crystals, our DFT code's and VASP's mean charges of an element differed by 0.01 e in the median, and by about 0.3 e at most, in perchlorates, where our DFT code's match a calculation with all the electrons."}, "notes": ["Sites are numbered by element in the order of the structure's list, and are given only where an element's atoms differ by 0.05 e or more.", "A Bader charge is not an oxidation state: in a salt it's usually smaller, and in an alloy it also counts how the atoms share the space.", "Our own script averages the atoms' charges, and gives any maximum of the density on a bond between two like atoms of a non-metal or metalloid to those atoms.", "The remaining notes are on the crystal's structure and ground state.", "r²SCAN+rVV10 puts Cu's and Ag's filled d levels too high, so such a compound's gap is typically 0.6 to 1.1 eV too narrow, and can close."], "structure": {"cell": {"a": 3.553, "b": 10.908, "c": 14.202, "beta": 91.43}, "sites": [["Ag", "4e", 0.1522, 0.016, 0.4007], ["C", "4e", 0.1415, 0.5263, 0.3104], ["C", "4e", 0.2732, 0.6977, 0.2219], ["C", "4e", 0.2815, 0.5809, 0.3919], ["C", "4e", 0.4204, 0.2373, 0.5255], ["C", "4e", 0.4118, 0.7412, 0.8008], ["C", "4e", 0.4182, 0.7001, 0.3878], ["O", "4e", 0.2775, 0.2002, 0.9616], ["O", "4e", 0.4367, 0.1195, 0.5264], ["N", "4e", 0.1367, 0.5829, 0.2264], ["H", "4e", 0.0304, 0.0662, 0.8126], ["H", "4e", 0.2691, 0.7402, 0.1529], ["H", "4e", 0.2786, 0.5306, 0.4574], ["H", "4e", 0.4793, 0.1488, 0.7057]], "relaxed_in": "r²SCAN+rVV10", "starting_structure": "a measured one from the Crystallography Open Database"}, "values": {"mean_charges_e": {"Ag": 0.65, "C": 0.45, "O": -1.24, "N": -1.31, "H": 0.1}, "charges_of_unlike_sites_e": {"C1": 0.52, "C2": 0.51, "C3": 0.01, "C4": 1.75, "C5": -0.04, "C6": -0.02, "H1": 0.09, "H2": 0.13, "H3": 0.12, "H4": 0.07}, "mean_basin_volumes_Å3": {"Ag": 19.9, "C": 8.8, "O": 15.2, "N": 12.2, "H": 5.5}}, "ground_state": {"method": "r²SCAN+rVV10", "program": "our DFT code", "energy_above_hull_meV_per_atom": 268, "magnetic_order": "none"}, "run_times": {"this_property": ["Our DFT code, r²SCAN+rVV10 single point with Bader charges (56 atoms, 72 k-points): 34 s on 16 vCPUs (AMD EPYC)."]}}